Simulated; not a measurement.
{"step": "WCl6* + B* → WCl5* + BCl*", "face": "W(110)", "about": "Part of a network of reactions for the thermal atomic layer deposition of W on itself. The slab was cut from the crystal at rev-vdW-DF2's lattice (a = 3.172 Å), and is 6.7 Å thick, with its lowest 50% of atoms held. In rev-vdW-DF2's tests of this slab with Cl, CO and an adatom, a finer k-mesh than the energies' moved an energy of adsorption by up to 0.04 eV (2.1%), a wider cell (where the site was the same) by 0.010 eV (0.5%), and more held layers by 0.02 eV (0.8%), where the percentages are of those energies' mean size.", "method": "Plane-wave PAW DFT in our DFT code. rev-vdW-DF2 made the structures and vibrations, from starts that learned potentials proposed, and r²SCAN+rVV10, optB88-vdW and RPBE are single points on those structures. optB88-vdW is close kin to rev-vdW-DF2, so their agreement shows little, and RPBE has no dispersion, so it binds large fragments too weakly. A star marks what is adsorbed. Each fragment is alone in its cell on a clean face, where a film that grows is crowded and rough. Energies are electronic, with no zero-point energy unless they say so. The slab is W64, with its lowest 32 atoms held, in a cell of 1.14 nm² by 25 Å, with a dipole correction. Its k-mesh is 3×3 for structures and 3×3 for energies, which are extrapolated from a Gaussian smearing of 0.2 eV. Each energy had a search for lower electronic states. rev-vdW-DF2's also tested for a magnet, and the other methods have spin only where it found one. Wavenumbers are with the slab held still, so by the reduced mass the stretch of a bond to one of its atoms is too low, by up to about half where that atom is much the lighter. Reactants and products are each at their lowest found, and apart, from runs that aren't among those timed here. For a metal complex that any cycle doses, a whole silane, H2, O2, O3 and N2O, that is only among the forms in which it lands from the gas. Atoms count as bonded within 1.22 times the sum of their covalent radii plus 0.1 Å, and hollows of different stacking aren't told apart.", "search": "The learned potential PET-MAD began 36 scans and 80 guesses with the bonds half made, and refined the lowest, which it also tried at 24 other places. Another learned potential climbed from 32 copies of the lowest tops. DFT tried 2 of the lowest paths, and a lower one may exist. Moves between sites and conformers are taken to be faster than the step. One calculator jumped between all these structures, which is the likely cause of any warning on its trajectory's energy.", "known_errors": ["Against 15 barriers of small molecules on Ru, Rh, Ir and NiAl, derived from measurements (three are those of functionals that match molecular beams, one of them RPBE), the mean absolute error was 0.41 eV (46% of the mean size) in rev-vdW-DF2, 0.50 (55%) in r²SCAN+rVV10, 0.35 (39%) in optB88-vdW and 0.16 (18%) in RPBE. On average rev-vdW-DF2 put the 7 from the gas 0.56 eV (77%) too low, the 5 splittings on the surface 0.29 eV (31%) too low and the 3 recombinations 0.28 eV (22%) too high. In rev-vdW-DF2, 29 differences between them of over 0.2 eV (0.87 on average) were 58% off, and 86% had the right sign. So rev-vdW-DF2 missed our pass mark (0.2 eV and 25%, with differences under 50% off and 85% right in sign). RPBE met it. Trends between faces are barely tested. No measured case had a halogen, a precursor or a large ligand, or was on Mo or a silicide.", "In all 26 whole reactions that were checked against tabulated enthalpies (of metal halides, carbonyls and RuO₄), all four methods put the way from the gaseous precursor to the film too far uphill, by a mean 1.6 to 1.9 eV a molecule (47% to 57% of the mean size). Their spread doesn't show this error, and how it's shared among the steps is unknown.", "A random 162 steps were searched again on PET-MAD alone, about three times as hard and from another seed. In rev-vdW-DF2 its top was over 0.1 eV lower (about 14% of a typical barrier) in 24, and that much higher in 11. Only 10 of the lower ones were converged saddles that lead to the products, and those were at most 0.5 eV lower.", "As a test of the program alone, VASP made r²SCAN+rVV10 single points on the same structures for 1099 steps of smaller fragments without spin. Its barriers differed from our DFT code's by a mean 0.004 eV (0.6% of their mean size), and by at most 0.03."], "outcome": "On the lowest proposed path DFT couldn't converge this step's saddle, so the barrier is only an estimate, which may be too high or too low. The top is no stationary point: DFT relaxed it with its reacting coordinates held where PET-MAD's path was highest, and with springs on any other bond within the adsorbate that was about to part. ", "reaction_energy_eV": {"rev-vdW-DF2": -3.4, "r²SCAN+rVV10": -3.36, "optB88-vdW": -3.22, "RPBE": -2.92, "range": "0.48 eV, 15% of their mean size (0.18 eV without RPBE)", "signs": "agree"}, "in_rev-vdW-DF2": {"apart": {"WCl6*": "Cl to 2 W (×2); Cl to 1 W", "B*": "B to 4 W", "WCl5*": "W to 4 W; Cl to 1 W (×2); Cl to 2 W (×2)", "BCl*": "B to 4 W"}, "at_the_top": {"bonds_to_the_slab_Å": {"Cl4–W(s)": [2.54, 2.6], "Cl5–W(s)": [2.49], "Cl6–W(s)": [2.58], "B8–W(s)": [2.16, 2.16, 2.39, 2.57]}, "own_bonds_Å": {"W1–Cl2": 2.25, "W1–Cl3": 2.26, "W1–Cl4": 2.6, "W1–Cl5": 2.37, "W1–Cl7": 2.27, "Cl6–B8": 2.06}, "bader_charge_e": -1.6, "bader_charges_e": {"W1": 1.84, "Cl2": -0.42, "Cl3": -0.45, "Cl4": -0.61, "Cl5": -0.56, "Cl6": -0.56, "Cl7": -0.45, "B8": -0.39}, "work_function_eV": {"clean": 5.02, "with_it": 5.32}, "d_band_centre_of_the_bonded_atoms_when_clean_eV": 0.0, "moment_of_the_cell_μB": 1.69, "largest_move_of_a_slab_atom_Å": 0.14, "wavenumbers_cm-1": "124i 15 27 46 56 68 70 76 102 110 114 122 153 174 192 203 246 287 294 369 375 389 507 531"}}, "notes": ["WCl6* is taken as it lands from the gas, with no full bond from its W to the slab. A form with one may be much lower, and may be the one in which it lands on another face.", "Past the top further bonds part, to give WCl4* + BCl* + Cl*, so the path doesn't end at the equation's products, and any backward rate follows only from detailed balance."], "run_times": ["a search for a fragment's poses with the learned potential PET-MAD (71 atoms): 601 s on 16 vCPUs (AMD EPYC).", "a search for a step's saddles with the learned potential PET-MAD (72 atoms): 2,721 s on 16 vCPUs (AMD EPYC).", "a run of our DFT code that needed more memory (72 atoms): 2,374 s on 16 vCPUs (AMD EPYC).", "rev-vdW-DF2 search for a saddle and its ends in our DFT code, with the learned potential PET-MAD choosing the steps (72 atoms): 7,713 s on 32 vCPUs (AMD EPYC).", "rev-vdW-DF2 relaxation of a slab in our DFT code (64 atoms): 78 s on 16 vCPUs (Intel Xeon).", "rev-vdW-DF2 single point on a slab in our DFT code, with a search for lower electronic states, 3 runs (64 to 72 atoms): 122 to 398 s each on 16 vCPUs (AMD EPYC, Intel Xeon).", "r²SCAN+rVV10 single point on a slab in our DFT code, with a search for lower electronic states, 2 runs (64 to 72 atoms): 151 to 1,378 s each on 16 vCPUs (AMD EPYC, Intel Xeon).", "optB88-vdW single point on a slab in our DFT code, with a search for lower electronic states, 2 runs (64 to 72 atoms): 45 to 558 s each on 16 vCPUs (AMD EPYC).", "RPBE single point on a slab in our DFT code, with a search for lower electronic states, 2 runs (64 to 72 atoms): 29 to 408 s each on 16 vCPUs (AMD EPYC, Intel Xeon).", "searches for saddles and their ends with a learned potential, and not DFT (72 atoms): 55 s on one shared H100.", "rev-vdW-DF2 force constants of an adsorbate by finite differences in our DFT code, 2 runs (72 atoms): 1,337 to 1,459 s each on 16 vCPUs (AMD EPYC, Intel Xeon)."]}